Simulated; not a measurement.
{"title": "On fluorinated monoclinic HfO₂(-111), with 18.3 F per nm², one Hf atom takes 2 acnac in exchange for the surface's halide", "sort": "ligand exchange", "process": "A model of a step in thermal atomic layer etching. Materials and reagents are varied systematically, so this pair needn't be a known or workable etch.", "surface": "fluorinated monoclinic HfO₂(-111), with 18.3 F per nm². The reacting atom is one of the top Hf atoms, chosen for its bonds to F. As prepared it has 5 F and 3 O as neighbours, of which 1 F is terminal. But the starting surface here is a rebuilt form that a search found, 1.19 eV below the prepared one in r²SCAN+rVV10, in which the Hf atom has already come out onto the surface, 6.3 Å from its site, and has 6 F as neighbours. An O and an F have also traded sites 8 Å from that atom, which gives 0.2 eV of that gain.", "notation": "Each energy is that of its equation's right side less the left, so it's negative where energy is released. What isn't in square brackets is a gas. acnac is 4-iminopent-2-en-2-olate.", "series": [{"series": "On fluorides and fluorinated surfaces, a metal atom takes 2 acnac in exchange for the surface's halide", "what_changes": "the surface", "here": "fluorinated monoclinic HfO₂(-111), with 18.3 F per nm²"}, {"series": "On fluorinated monoclinic HfO₂(-111), with 18.3 F per nm², one Hf atom takes 2 of an anionic ligand in exchange for the surface's halide", "what_changes": "the ligand", "here": "acnac"}, {"series": "On fluorinated monoclinic HfO₂(-111), with 18.3 F per nm², one Hf atom takes one acnac after another", "what_changes": "their number", "here": 2}], "method": {"slab": "The slab was cut from the bulk crystal, with 3 trilayers, of which the lowest is held. Some of the top layer's O were each exchanged for two F, at places that were sought with the learned potential PET-MAD and ranked in r²SCAN+rVV10. That layer is an oxyfluoride, with about a quarter of the F below the surface. Its back has the same ending, which is held too. For this record DFT relaxed all but the 48 held atoms of the slab's 132 (Hf₃₆O₄₈F₄₈), in a periodic cell of 11.87 by 12.09 Å at 114° (1.31 nm²) that is 30 Å high.", "dft": "Plane-wave PAW DFT in our DFT code, with a cutoff of 570 eV (around which the plane waves fade out), the Γ point alone, Gaussian smearing of 0.02 eV and a dipole correction. Each gas is one molecule in a box, at the same cutoff. Structures were converged on r²SCAN+rVV10's own forces, to 0.03 eV/Å unless a doubt says otherwise, by our optimiser, in which a learned potential only chooses the next point. Each energy is then a single point with a search for lower electronic states, magnetic ones included. The values in HSE06-D3(BJ), rev-vdW-DF2, RPBE and ωB97M-V are such single points on r²SCAN+rVV10's structures, and not those methods' own minima or saddles. RPBE has no dispersion term, so can put a state that dispersion binds, as it does a large adsorbed molecule, far too high.", "search": "Each changed surface was searched with the potential PET-MAD-S 1.6, learned from r²SCAN without spin, with D3(BJ) added, in 432 to 816 relaxations from random starts, short hot dynamics, ligands placed anew and hops of anions. Only forms in which every ligand is whole and bonded to the reacting atom, and no other metal atom has moved by over 1.6 Å, were counted. Those counts include a deeper search, from new starts and with more moves of anions, for the starting surface, the surface with 1 acnac on its Hf atom and 1 F fewer, the surface with 2 acnac on its Hf atom and 2 F fewer and the surface without its Hf atom and 4 F. The prepared surface stays the start unless DFT puts another form over 0.1 eV lower. A further search began from a form of the state before that DFT had relaxed. More starts were then made from these states' forms and their relatives' (with other ligands, or more or fewer, on this slab or a like one), and most were first relaxed and ranked with a second learned potential. Such a start led DFT to the given form of [the starting surface], [the surface with 1 acnac on its Hf atom and 1 F fewer], [the surface with 2 acnac on its Hf atom and 2 F fewer] and [the surface without its Hf atom and 4 F]. This record's counts and times leave out that ranking, and the starts that weren't kept. Molecules' shapes and spins were searched with the learned potential OrbMol-v2. DFT relaxed the lowest one or few of each, and its own lowest is given. A lower form may exist."}, "known_errors": ["This sort missed our check against the temperatures at which chlorosilanes and TiCl₄ begin to etch fluoride powders, which tests only an order. Over 17 cases, the energy of an atom's whole removal from one flat face in r²SCAN+rVV10 put 28 of 38 like pairs (74%) in the measured order, where the mark was 75% and chance gives 50%. Those cases rest on seven slabs, and no other ligand or sort of surface was tested.", "A search with twice the effort and another seed led DFT to a form of one of the changed surfaces over 0.1 eV lower in 11 of 46 repeated cases (by up to 1.33 eV). Those repeats were made without any deeper search. On halides, slabs with 1.5 to 2.1 times the atoms changed 12 cases' energies by 0.076 eV on average (2.1% of their mean size), and by at most 0.22. VASP, on the same structures and where it found the same total moments, changed 26 cases' energies by 0.035 eV on average (1.3% of their mean size), and by at most 0.18. A finer k-mesh changed 24 cases' energies by 0.007 eV on average (0.2% of their mean size), and by at most 0.08.", "With two or more ligands on the atom, one search alone can miss a far lower form. ", "Molecules and crystals passed our check of the changes between like cases, against measured or tabulated enthalpies, which include the vibrations that these energies lack. r²SCAN+rVV10's mean errors, with their shares of the enthalpies' mean size, were 0.17 eV (5%) for 19 sublimations of halides, 0.10 eV (9%) for 13 gaseous dimers and adducts, 0.31 eV (33%) for 9 gas reactions that each exchange two to four F for Cl (half of it from InF₃ alone) and 0.33 eV (35%) for 4 reactions that form gaseous acetylacetonates. In the first two groups its values mostly lie above the enthalpies. On r²SCAN+rVV10's structures the four shares were 4, 8, 50 and 52% in HSE06-D3(BJ); 11, 10, 39 and 46% in rev-vdW-DF2; 43, 42, 41 and 53% in RPBE; 4, 5, 35 and 24% in ωB97M-V.", "Energies are electronic ones, extrapolated to no smearing, with no zero-point, thermal or entropy terms and no spin–orbit coupling. They hold for this slab and coverage, and the slab's size wasn't varied for this case.", "These are differences between minima. No barrier was calculated, nor any decomposition of the ligands, and each gas is the one written molecule, though some would condense or form larger ones."], "doubts": ["Some of these results are doubtful; see the notes after them."], "values": [{"quantity": "energy to take up the last ligand from its acid", "definition": "[the surface with 1 acnac on its Hf atom and 1 F fewer] + Hacnac → [the surface with 2 acnac on its Hf atom and 2 F fewer] + HF", "eV": {"r²SCAN+rVV10": -0.53, "HSE06-D3(BJ)": -0.66, "rev-vdW-DF2": -0.4, "RPBE": 0.46, "ωB97M-V": -0.63}, "agreement": "The 4 methods with dispersion agree on the sign, and span 0.26 eV, or 49% of r²SCAN+rVV10's value. RPBE, without dispersion, has the opposite sign to r²SCAN+rVV10."}, {"quantity": "energy for the atom to leave with its ligands", "definition": "[the surface with 2 acnac on its Hf atom and 2 F fewer] → [the surface without its Hf atom and 4 F] + HfF₂(acnac)₂", "eV": {"r²SCAN+rVV10": 4.12, "HSE06-D3(BJ)": 4.08, "rev-vdW-DF2": 3.24, "RPBE": 0.35, "ωB97M-V": 4.25}, "agreement": "The 4 methods with dispersion agree on the sign, and span 1.01 eV, or 25% of r²SCAN+rVV10's value. RPBE, without dispersion, has the same sign as r²SCAN+rVV10."}, {"quantity": "energy for the atom to leave as its plain halide", "definition": "[the starting surface] → [the surface without its Hf atom and 4 F] + HfF₄", "eV": {"r²SCAN+rVV10": 2.78, "HSE06-D3(BJ)": 2.59, "rev-vdW-DF2": 2.19, "RPBE": 1.03, "ωB97M-V": 2.87}, "agreement": "The 4 methods with dispersion agree on the sign, and span 0.68 eV, or 24% of r²SCAN+rVV10's value. RPBE, without dispersion, has the same sign as r²SCAN+rVV10."}, {"quantity": "energy of the whole removal from this site", "definition": "[the starting surface] + 2 Hacnac → [the surface without its Hf atom and 4 F] + HfF₂(acnac)₂ + 2 HF", "eV": {"r²SCAN+rVV10": 2.52, "HSE06-D3(BJ)": 2.33, "rev-vdW-DF2": 2.14, "RPBE": 1.5, "ωB97M-V": 2.48}, "agreement": "The 4 methods with dispersion agree on the sign, and span 0.38 eV, or 15% of r²SCAN+rVV10's value. RPBE, without dispersion, has the same sign as r²SCAN+rVV10."}], "notes": ["With 1 acnac, 1 of the surface's own O has changed site. That state's energy includes this, on which the methods can differ much.", "With 2 acnac, 1 of the surface's own O has changed site. That state's energy includes this, on which the methods can differ much."], "states": {"about": "All of these are r²SCAN+rVV10's, unless a key names another method. An atom's number is its place in the cell, and a bonded neighbour is any atom within about 1.3 times the sum of the covalent radii. A slab's gap and edges are those of the whole thin slab at its k-points, surface states and underside included, so they aren't the material's own. Where a molecule has no bound empty level, its LUMO is a state of its box. The dipole is the whole cell's, and is positive where its positive end is on top. Numbers differ from state to state. Positions are those of the reacting atom, its ligands and their bonded neighbours, or of the atoms around a vacancy, with the vacuum along +z.", "each": [{"state": "the starting surface", "formula": "Hf₃₆O₄₈F₄₈", "other_starts_relaxed_by_dft_lie_higher_by_eV": [0.22, 0.35, 0.62, 0.67, 0.68, 0.76, 0.77, 0.9, 1.19], "bonded_neighbours_Å": {"Hf112": "F127 1.88, F131 1.89, F95 1.89, F125 2.19, F130 2.20, F128 2.22"}, "bonds_that_tie_it_to_the_surface_Å": {"Hf112": [2.19, 2.2, 2.22]}, "bader_charges_e": {"Hf112": 2.85}, "gap_eV": {"r²SCAN+rVV10": 5.09, "HSE06-D3(BJ)": 6.27}, "band_edges_from_the_vacuum_eV": {"r²SCAN+rVV10": {"highest_filled": -9.91, "lowest_empty": -4.83}, "HSE06-D3(BJ)": {"highest_filled": -10.78, "lowest_empty": -4.51}}, "dipole_e_Å": -0.24, "positions_Å": "F95 0.26 -3.77 18.75; Hf112 -0.50 -2.18 18.07; F125 -1.22 -0.74 16.59; F127 -1.98 -1.86 19.19; F128 0.85 -2.43 16.33; F130 -1.84 -3.41 16.84; F131 0.70 -0.86 18.68"}, {"state": "the surface with 1 acnac on its Hf atom and 1 F fewer", "formula": "Hf₃₆C₅H₈NO₄₉F₄₇", "other_starts_relaxed_by_dft_lie_higher_by_eV": [0.42, 0.47, 0.47, 1.08, 1.15, 1.92, 1.97, 2.05, 2.07], "bonded_neighbours_Å": {"Hf111": "F130 1.88, F127 2.09, F129 2.10, F124 2.17, O132 1.97, N138 2.15"}, "bonds_that_tie_it_to_the_surface_Å": {"Hf111": [2.09, 2.1, 2.17]}, "ligands'_bonds_to_metal_atoms_Å": ["acnac: O132–Hf111 1.97, N138–Hf111 2.15"], "rise_from_its_starting_place_Å": -0.12, "bader_charges_e": {"Hf111": 2.8, "O132": -1.23, "N138": -1.34, "sum over the ligands": -0.44}, "gap_eV": {"r²SCAN+rVV10": 3.51, "HSE06-D3(BJ)": 4.31}, "dipole_e_Å": 0.97}, {"state": "the surface with 2 acnac on its Hf atom and 2 F fewer", "formula": "Hf₃₆C₁₀H₁₆N₂O₅₀F₄₆", "other_starts_relaxed_by_dft_lie_higher_by_eV": [0.15, 0.16, 0.2, 0.21, 1.8, 1.92, 1.95, 2.01], "bonded_neighbours_Å": {"Hf111": "O131 2.02, O146 2.04, F127 2.13, F124 2.15, F129 2.21, N152 2.18, N137 2.18"}, "bonds_that_tie_it_to_the_surface_Å": {"Hf111": [2.13, 2.15, 2.21]}, "ligands'_bonds_to_metal_atoms_Å": ["acnac: O131–Hf111 2.02, N137–Hf111 2.18", "acnac: O146–Hf111 2.04, N152–Hf111 2.18"], "rise_from_its_starting_place_Å": -0.09, "bader_charges_e": {"Hf111": 2.76, "O131": -1.25, "N137": -1.32, "O146": -1.24, "N152": -1.31, "sum over the ligands": -1.04}, "gap_eV": {"r²SCAN+rVV10": 3.16, "HSE06-D3(BJ)": 3.94}, "band_edges_from_the_vacuum_eV": {"r²SCAN+rVV10": {"highest_filled": -5.81, "lowest_empty": -2.65}, "HSE06-D3(BJ)": {"highest_filled": -6.27, "lowest_empty": -2.33}}, "dipole_e_Å": 1.36, "positions_Å": "Hf111 -0.29 -1.88 17.98; F124 -1.06 -0.61 16.42; F127 0.84 -2.45 16.28; F129 -1.64 -3.17 16.82; O131 -0.11 -3.67 18.90; C132 0.88 -4.53 18.86; C133 0.48 -5.96 18.89; C134 2.20 -4.13 18.81; C135 2.61 -2.77 18.87; C136 4.05 -2.49 19.11; N137 1.75 -1.78 18.74; H138 -0.18 -6.19 18.05; H139 1.34 -6.63 18.85; H140 -0.09 -6.16 19.80; H141 2.97 -4.89 18.80; H142 4.64 -2.99 18.34; H143 4.27 -1.42 19.09; H144 4.36 -2.91 20.08; H145 2.18 -0.87 18.83; O146 -0.18 -0.01 18.81; C147 -1.05 0.95 18.92; C148 -0.48 2.32 18.97; C149 -2.41 0.70 18.98; C150 -2.98 -0.59 19.01; C151 -4.47 -0.68 19.14; N152 -2.25 -1.69 18.92; H153 0.27 2.37 19.76; H154 0.03 2.54 18.03; H155 -1.25 3.07 19.14; H156 -3.08 1.55 19.04; H157 -4.94 -0.20 18.28; H158 -4.80 -1.72 19.18; H159 -4.81 -0.15 20.02; H160 -2.82 -2.53 18.95"}, {"state": "Hacnac", "formula": "C₅H₉NO", "bonded_neighbours_Å": {"H1": "N8 1.02"}, "bader_charges_e": {"H1": 0.51, "O2": -1.21, "N8": -1.28}}, {"state": "HF", "formula": "HF", "bonded_neighbours_Å": {"H1": "F2 0.92"}, "bader_charges_e": {"H1": 0.72, "F2": -0.72}}, {"state": "the surface without its Hf atom and 4 F", "formula": "Hf₃₅O₄₈F₄₄", "other_starts_relaxed_by_dft_lie_higher_by_eV": [0.29, 0.32, 0.35, 0.35, 0.69, 0.93, 1.0, 1.0, 1.02, 1.18], "bonded_neighbours_Å": {"F124": "Hf105 1.89", "F126": "Hf111 1.89", "F121": "Hf103 1.89", "Hf105": "F124 1.89, F100 2.22, O93 2.11, O110 2.14, O88 2.18, O86 2.21, O80 2.23", "F123": "Hf106 1.90", "Hf112": "F127 1.87, F116 2.10, F99 2.22, F113 2.43, O85 2.05, O110 2.12, O88 2.14", "Hf106": "F123 1.90, F119 2.18, O89 2.10, O108 2.12, O85 2.14, O91 2.23, O79 2.27"}, "gap_eV": {"r²SCAN+rVV10": 5.04, "HSE06-D3(BJ)": 6.23}, "dipole_e_Å": -0.01, "positions_Å": "Hf105 -3.50 9.35 14.50; Hf106 2.61 13.06 14.53; Hf112 -0.61 10.79 15.18; F121 -6.46 10.78 16.63; F123 2.82 12.85 16.41; F124 -3.72 9.42 16.38; F126 -7.11 7.24 16.94"}, {"state": "HfF₂(acnac)₂", "formula": "HfC₁₀H₁₆N₂O₂F₂", "other_starts_relaxed_by_dft_lie_higher_by_eV": [0.1], "bonded_neighbours_Å": {"Hf1": "F2 1.93, F3 1.93, O4 2.08, O19 2.08, N25 2.23, N10 2.23"}, "bader_charges_e": {"Hf1": 2.76, "F2": -0.74, "F3": -0.74, "O4": -1.26, "N10": -1.31, "O19": -1.26, "N25": -1.31}, "homo_lumo_gap_eV": {"r²SCAN+rVV10": 3.52, "HSE06-D3(BJ)": 4.31}, "positions_Å": "Hf1 10.82 11.16 10.77; F2 10.54 10.75 12.63; F3 12.20 12.49 11.01; O4 10.01 9.35 10.16; C5 10.38 8.20 9.71; C6 9.28 7.22 9.44; C7 11.70 7.87 9.50; C8 12.78 8.74 9.75; C9 14.16 8.23 9.44; N10 12.62 9.96 10.22; H11 9.65 6.28 9.05; H12 8.72 7.05 10.36; H13 8.58 7.66 8.73; H14 11.93 6.88 9.12; H15 14.34 7.28 9.96; H16 14.25 8.02 8.37; H17 14.93 8.94 9.73; H18 13.50 10.45 10.33; O19 10.35 11.89 8.87; C20 9.45 12.60 8.29; C21 9.65 12.81 6.82; C22 8.36 13.13 8.95; C23 8.13 12.97 10.34; C24 6.92 13.65 10.92; N25 8.93 12.29 11.12; H26 9.73 11.84 6.33; H27 8.84 13.38 6.37; H28 10.59 13.33 6.66; H29 7.65 13.71 8.38; H30 6.06 13.56 10.25; H31 6.66 13.25 11.89; H32 7.13 14.72 11.03; H33 8.61 12.27 12.09"}, {"state": "HfF₄", "formula": "HfF₄", "bonded_neighbours_Å": {"Hf1": "F5 1.89, F2 1.89, F4 1.89, F3 1.89"}, "bader_charges_e": {"Hf1": 2.78, "F5": -0.69}}]}, "notes_on_the_results": {"doubts": ["In the surface with 1 acnac on its Hf atom and 1 F fewer, 4 atoms that lay over 6 Å from the site have moved by over 0.9 Å, so its energy includes a wider rearrangement, and may depend on the cell.", "In the surface with 2 acnac on its Hf atom and 2 F fewer the ligands come within 2.7 Å of their periodic images, so its energy is that of a crowded layer.", "In the surface with 2 acnac on its Hf atom and 2 F fewer, 4 atoms that lay over 6 Å from the site have moved by over 0.9 Å, so its energy includes a wider rearrangement, and may depend on the cell."]}, "run_times": ["r²SCAN+rVV10 relaxation in our DFT code, with the learned potential PET-MAD choosing the steps, 45 runs (127 to 160 atoms): 49 to 655 s each on 16 vCPUs (AMD EPYC, AMD EPYC 9755, Intel Xeon).", "r²SCAN+rVV10 single point in our DFT code, with a search for lower electronic states, 45 runs (127 to 160 atoms): 107 to 743 s each on 16 vCPUs (AMD EPYC, AMD EPYC 9755, Intel Xeon, Intel Xeon 6975P-C).", "search for low forms with the learned potential PET-MAD and D3(BJ), 12 runs (127 to 160 atoms): 1,038 to 7,821 s each on 16 vCPUs (AMD EPYC, Intel Xeon).", "search for low forms with the learned potential PET-MAD and D3(BJ), 2 runs (132 atoms): 2,645 to 3,143 s each on 32 vCPUs (AMD EPYC).", "rev-vdW-DF2 single point in our DFT code, with a search for lower electronic states, 5 runs (127 to 160 atoms): 71 to 316 s each on 16 vCPUs (AMD EPYC, AMD EPYC 9755).", "RPBE single point in our DFT code, with a search for lower electronic states, 5 runs (127 to 160 atoms): 51 to 153 s each on 16 vCPUs (AMD EPYC, AMD EPYC 9755).", "HSE06-D3(BJ) single point in our DFT code, with a search for lower electronic states, 5 runs (127 to 160 atoms): 23 to 38 s each on one H100.", "ωB97M-V single point in our DFT code, with a search for lower electronic states, 5 runs (127 to 160 atoms): 56 to 65 s each on one H100.", "search for a molecule's low forms with the learned potential OrbMol-v2, 4 runs (2 to 33 atoms): 16 to 283 s each on 8 vCPUs (AMD EPYC, Intel Xeon).", "r²SCAN+rVV10 relaxation of a molecule in our DFT code, with the learned potential OrbMol-v2 choosing the steps, 5 runs (2 to 33 atoms): 12 to 130 s each on 16 vCPUs (AMD EPYC, Intel Xeon).", "r²SCAN+rVV10 single point of a molecule in our DFT code, with a search for lower electronic states, 3 runs (2 to 16 atoms): 32 to 57 s each on 8 vCPUs (AMD EPYC).", "rev-vdW-DF2 single point of a molecule in our DFT code, with a search for lower electronic states, 3 runs (2 to 16 atoms): 18 to 33 s each on 8 vCPUs (AMD EPYC).", "RPBE single point of a molecule in our DFT code, with a search for lower electronic states, 3 runs (2 to 16 atoms): 9 to 18 s each on 8 vCPUs (AMD EPYC).", "HSE06-D3(BJ) single point of a molecule in our DFT code, with a search for lower electronic states, 2 runs (5 to 16 atoms): 11 to 19 s each on one H200.", "ωB97M-V single point of a molecule in our DFT code, with a search for lower electronic states (16 atoms): 20 s on one H200.", "HSE06-D3(BJ) single point of a molecule in our DFT code, with a search for lower electronic states (2 atoms): 19 s on 8 vCPUs (AMD EPYC).", "ωB97M-V single point of a molecule in our DFT code, with a search for lower electronic states (2 atoms): 66 s on 8 vCPUs (AMD EPYC).", "r²SCAN+rVV10 single point of a molecule in our DFT code, with a search for lower electronic states, 2 runs (33 atoms): 183 to 384 s each on 16 vCPUs (Intel Xeon).", "rev-vdW-DF2 single point of a molecule in our DFT code, with a search for lower electronic states (33 atoms): 69 s on 16 vCPUs (Intel Xeon).", "RPBE single point of a molecule in our DFT code, with a search for lower electronic states (33 atoms): 53 s on 16 vCPUs (Intel Xeon 6975P-C).", "HSE06-D3(BJ) single point of a molecule in our DFT code, with a search for lower electronic states (33 atoms): 238 s on 16 vCPUs (Intel Xeon).", "a run of our DFT code that needed more memory (33 atoms): 301 s on 16 vCPUs (AMD EPYC).", "ωB97M-V single point of a molecule in our DFT code, with a search for lower electronic states, 2 runs (5 to 33 atoms): 17 to 39 s each on one H100."]}